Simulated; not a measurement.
{"formula": "C6H12O14P2Zn", "space_group": "P-1", "property": "spin–orbit splittings at the band edges", "method": {"name": "r²SCAN with spin–orbit coupling", "program": "dft", "known_error": "In our tests on 11 semiconductors with no atom heavier than tellurium, r²SCAN's split-off energies were typically 5% under the measured ones (in Carrier and Wei, arXiv:cond-mat/0403409), while its gaps are usually too narrow, and its spin splittings have had only one test against measurement (Sakano et al., arXiv:1205.3005)."}, "notes": ["The bands, and so the gap, were made self-consistent with spin–orbit coupling, with no atom moved.", "The crystal has an inversion, which with time reversal keeps every level twofold, so no band's spins are split.", "Coordinates of k are in the reciprocal axes of the conventional cell.", "The remaining notes are on the crystal's structure and ground state.", "The gap in r²SCAN+rVV10 is typically 20 to 30% too narrow, by our tests."], "structure": {"cell": {"a": 5.066, "b": 5.31, "c": 11.747, "alpha": 86.73, "beta": 88.59, "gamma": 86.29}, "sites": [["Zn", "1a", 0, 0, 0], ["H", "2i", 0.0571, 0.9942, 0.3998], ["H", "2i", 0.2112, 0.1564, 0.7982], ["H", "2i", 0.2983, 0.0616, 0.2826], ["H", "2i", 0.3796, 0.7568, 0.8346], ["H", "2i", 0.4385, 0.1254, 0.8879], ["H", "2i", 0.4499, 0.3049, 0.5545], ["C", "2i", -0.0174, 0.6423, 0.6751], ["C", "2i", 0.1328, 0.1252, 0.3355], ["C", "2i", 0.2102, 0.5696, 0.5992], ["P", "2i", 0.2674, 0.4942, 0.1348], ["O", "2i", 0.0861, 0.5485, 0.2485], ["O", "2i", 0.1603, 0.2888, 0.0732], ["O", "2i", 0.2801, 0.7552, 0.078], ["O", "2i", 0.281, 0.045, 0.8605], ["O", "2i", 0.2964, 0.3313, 0.6101], ["O", "2i", 0.3036, 0.7259, 0.5309], ["O", "2i", 0.4504, 0.5826, 0.8177]], "relaxed_in": "r²SCAN+rVV10", "starting_structure": "a measured one from the Crystallography Open Database"}, "values": {"r²SCAN_gap_without_the_coupling_eV": 3.74, "r²SCAN_gap_with_the_coupling_eV": 3.74, "valence_top_at": "zone-boundary point k = (0.5, 0.5, 0.5)", "conduction_bottom_at": "near k = (0.48, −0.33, 0.13)", "valence_spin_splitting_meV": 0, "valence_spin_splitting_coefficient_α_eV_Å": 0, "conduction_spin_splitting_meV": 0, "conduction_spin_splitting_coefficient_α_eV_Å": 0}, "ground_state": {"method": "r²SCAN+rVV10", "program": "dft", "energy_above_hull_meV_per_atom": 133, "magnetic_order": "none"}, "notes_on_the_results": {"notes": ["Without the coupling, neither edge is a threefold level that lies clear of the other bands, so no split-off energy is given.", "The remaining notes are on the crystal's structure and ground state.", "Its volume ends 6% smaller than in the measured structure from which it began. The calculation leaves out thermal and zero-point expansion."]}, "run_times": {"this_property": ["r²SCAN single point, 2 runs (35 atoms): 8 s (32 k-points) and 17 s (128 k-points) on 16 vCPUs (AMD EPYC).", "r²SCAN single point with band energies, 3 runs (35 atoms, 32 k-points): from 11 s (bands at 38 k-points) to 27 s (bands at 134 k-points) on 16 vCPUs (AMD EPYC), summing to 50 s.", "r²SCAN+SOC single point with band energies (35 atoms, 32 k-points, with a search for the band edges over many further k-points): 44 s on 16 vCPUs (AMD EPYC).", "Together these used 32 vCPU-minutes."]}}